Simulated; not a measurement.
{"guest": "P", "face": "Ti₅Si₃(0001)", "about": "P in place of Ti, from the face inwards. That bears on whether it gathers at the face of a growing film of Ti5Si3, or is buried in it. The face was cut from the crystal with a = 7.44, c = 5.10 Å, with Si and Ti outermost. In r²SCAN+rVV10 a thinner clean slab has a lower magnetic state, which isn't used.", "method": "Plane-wave PAW DFT in VASP 6.6.1, with its usual datasets at 450 eV. rev-vdW-DF2 made the structures, from the proposals of the learned potential PET-MAD. RPBE, BEEF-vdW and r²SCAN+rVV10 are single points on those, with all lengths scaled to each one's own lattice. The face is an ideal one, in a small cell with no other defect, and energies are electronic unless they say otherwise. The slab is Ti28Si18, 12.8 Å thick with its lowest 16 atoms held, in a cell of 0.48 nm² by 26.3 Å. Its k-mesh is 3×3 for structures and 5×5 for energies, which are extrapolated from a Gaussian smearing of 0.2 eV, and have a dipole correction. The slab's runs have no spin, and each state was tested for a magnet from one start in rev-vdW-DF2. Against rev-vdW-DF2's, lengths are +1.1% in RPBE, +0.2% in BEEF-vdW, +0.0% in r²SCAN+rVV10. The guest is counted from PH3 less 3/2 H2, in the gas, and the atom that it replaces from solid Ti, which needn't be in equilibrium with this compound.", "search": "One Ti atom was replaced in each of 4 of its planes, which belong to 2 unlike sublattices. Energies are compared within each. At each site, PET-MAD relaxed 32 starts up to 1.5 Å off the site, and DFT the lowest one or two that stayed within 2.4 Å of it and left the other atoms on theirs. Any structure in which whole planes of the film had slid was set aside, even if lower, since these values are for the unfaulted film. The guest may be lower between the atoms, on top of the face, or where a neighbour has filled the site, none of which is sought here, and nor is any barrier.", "known_errors": ["Our check against measurements, mostly quoted ones, had only lone atoms in pure metals, with no halogen and only two on a lattice site. It added the interstitials' zero-point energies. For the deepest H's energy against the enthalpy of solution in the bulk, in 14 cases (H), rev-vdW-DF2 was off by a mean 0.11 eV (24% of their mean size), and by 21% in the changes between them, which met our mark. The first figure is 42% in RPBE, 52% in BEEF-vdW and 23% in r²SCAN+rVV10. For the face's state against the deepest, beside the enthalpy of segregation, in 15 cases (C, S, Si and H), rev-vdW-DF2 was off by a mean 0.29 eV (23% of their mean size), and by 56% in the changes between them, which missed our mark. The first figure is 25% in RPBE, 25% in BEEF-vdW and 30% in r²SCAN+rVV10. Those on a lattice site were off by 0.70 eV (50%) and 0.75 eV (79%), against measurements that we had marked beforehand as weak.", "In random samples, the differences between a case's states and tops moved by a mean 0.01 eV (1% of their mean size) and at most 0.10 eV, in 174 cases, with two more k-points each way in rev-vdW-DF2. Lone atoms' formation energies then moved by a mean 0.01 eV (1% of their mean size) and at most 0.14 eV, in 171 cases. The Bader charges' grid wasn't tested.", "Our DFT code, a second code with its own datasets, differed on the energies between states and tops by a mean 0.02 eV (1% of their mean size) and at most 0.14 eV, in 122 cases, and in r²SCAN+rVV10 by a mean 0.02 eV (1% of their mean size) and at most 0.15 eV, in 122 cases. It didn't repeat the formation energies.", "On lattice sites, a larger slab moved those differences in rev-vdW-DF2 by a mean 0.11 eV (13% of their mean size) and at most 0.53 eV, in 18 cases, and the formation energies by a mean 0.09 eV (5% of their mean size) and at most 0.59 eV, in 20 cases.", "Between the atoms, a larger slab moved those differences in rev-vdW-DF2 by a mean 0.08 eV (4% of their mean size) and at most 0.37 eV, in 9 cases, and the formation energies by a mean 0.05 eV (4% of their mean size) and at most 0.20 eV, in 9 cases.", "With three times the starts, on the same potential, 1 of 119 states and 1 of 15 tops were new or over 0.05 eV lower."], "sites": [{"site_under_the_outermost_atoms_Å": 0.2, "sublattice": "A", "the_guest_lies": "beside or over the vacancy, rather than in it", "formation_energy_eV": {"rev-vdW-DF2": -0.69, "RPBE": -0.09, "BEEF-vdW": -0.4, "r²SCAN+rVV10": -0.43, "range": "0.60 eV, 149% of their mean size", "signs": "agree"}, "energy_over_that_at_5.1_Å_eV": {"rev-vdW-DF2": -1.48, "RPBE": -1.44, "BEEF-vdW": -1.55, "r²SCAN+rVV10": -1.6, "range": "0.16 eV, 11% of their mean size", "signs": "agree"}, "in_rev-vdW-DF2": {"move_off_the_site_Å": 1.81, "height_over_the_clean_face's_outermost_atoms_Å": -0.97, "nearest_neighbours_Å": {"Ti": [2.34, 2.34, 2.42, 2.42, 2.62]}, "bader_charge_e": -1.27, "largest_move_of_a_film_atom_Å": 0.23, "it_and_its_neighbours_Å": "P 0.00 0.00 -0.97; Ti -1.30 1.70 -0.02; Ti -1.30 -1.70 -0.02; Ti 0.62 -1.61 -2.68; Ti 0.62 1.61 -2.68; Ti -2.12 0.00 -2.51"}}, {"site_under_the_outermost_atoms_Å": 1.1, "sublattice": "B", "the_guest_lies": "beside or over the vacancy, rather than in it", "formation_energy_eV": {"rev-vdW-DF2": 1.4, "RPBE": 1.82, "BEEF-vdW": 1.59, "r²SCAN+rVV10": 1.72, "range": "0.42 eV, 26% of their mean size", "signs": "agree"}, "energy_over_that_at_3.8_Å_eV": {"rev-vdW-DF2": -0.17, "RPBE": -0.29, "BEEF-vdW": -0.24, "r²SCAN+rVV10": -0.35, "range": "0.18 eV, 69% of their mean size", "signs": "agree"}, "in_rev-vdW-DF2": {"move_off_the_site_Å": 1.86, "height_over_the_clean_face's_outermost_atoms_Å": 0.73, "nearest_neighbours_Å": {"Si": [2.39, 2.39, 2.39]}, "bader_charge_e": -0.98, "largest_move_of_a_film_atom_Å": 0.24, "it_and_its_neighbours_Å": "P 0.00 0.00 0.73; Si 0.76 2.06 -0.20; Si 1.40 -1.70 -0.19; Si -2.17 -0.37 -0.19"}}, {"site_under_the_outermost_atoms_Å": 3.8, "sublattice": "B", "the_guest_lies": "in the site", "formation_energy_eV": {"rev-vdW-DF2": 1.57, "RPBE": 2.11, "BEEF-vdW": 1.82, "r²SCAN+rVV10": 2.07, "range": "0.54 eV, 29% of their mean size", "signs": "agree"}, "in_rev-vdW-DF2": {"move_off_the_site_Å": 0.43, "height_over_the_clean_face's_outermost_atoms_Å": -3.86, "nearest_neighbours_Å": {"Ti": [2.43, 2.51, 2.72, 2.75], "Si": [2.44, 2.47, 2.58, 2.69, 2.96]}, "bader_charge_e": -1.03, "largest_move_of_a_film_atom_Å": 0.27, "it_and_its_neighbours_Å": "P 0.00 0.00 -3.86; Ti -0.38 -0.23 -6.25; Si 1.96 -0.71 -2.59; Si 0.44 2.01 -5.23; Ti -0.38 -0.26 -1.39; Si -1.15 1.97 -2.65; Si 1.12 -2.05 -5.18; Ti 1.54 1.91 -2.69; Ti 2.42 0.32 -5.13; Si -1.88 -1.98 -2.70"}}, {"site_under_the_outermost_atoms_Å": 5.1, "sublattice": "A", "the_guest_lies": "beside or over the vacancy, rather than in it", "formation_energy_eV": {"rev-vdW-DF2": 0.78, "RPBE": 1.36, "BEEF-vdW": 1.15, "r²SCAN+rVV10": 1.17, "range": "0.58 eV, 52% of their mean size", "signs": "agree"}, "in_rev-vdW-DF2": {"move_off_the_site_Å": 1.84, "height_over_the_clean_face's_outermost_atoms_Å": -4.04, "nearest_neighbours_Å": {"Ti": [2.38, 2.38, 2.39, 2.39, 2.54]}, "bader_charge_e": -1.29, "largest_move_of_a_film_atom_Å": 0.3, "it_and_its_neighbours_Å": "P 0.00 0.00 -4.04; Ti -1.30 -1.64 -5.17; Ti -1.29 1.64 -5.17; Ti 0.69 1.61 -2.41; Ti 0.69 -1.61 -2.40; Ti -2.09 0.00 -2.59"}}], "doubts": ["Some of these results are doubtful; see the notes after them."], "notes_on_the_results": {"doubts": ["The state at 1.1 Å wasn't fully relaxed, and has a force of 0.08 eV/Å."]}, "run_times": ["rev-vdW-DF2 single points on a crystal at several volumes in VASP, 2 runs (2 to 16 atoms): 539 to 1,258 s each on 16 vCPUs (AMD EPYC, Intel Xeon).", "RPBE single points on a crystal at several volumes in VASP, 2 runs (2 to 16 atoms): 63 to 595 s each on 16 vCPUs (AMD EPYC).", "BEEF-vdW single points on a crystal at several volumes in VASP, 2 runs (2 to 16 atoms): 542 to 1,285 s each on 16 vCPUs (AMD EPYC, Intel Xeon).", "r²SCAN+rVV10 single points on a crystal at several volumes in VASP, 2 runs (2 to 16 atoms): 160 to 1,272 s each on 16 vCPUs (AMD EPYC, Intel Xeon).", "a search with the learned potential PET-MAD, 5 runs (46 atoms): 36 to 72 s each on 16 vCPUs (AMD EPYC, Intel Xeon).", "rev-vdW-DF2 relaxation of a slab in VASP, with the learned potential PET-MAD choosing the steps, 8 runs (46 atoms): 721 to 1,615 s each on 16 vCPUs (AMD EPYC, Intel Xeon).", "rev-vdW-DF2 single point on a slab in VASP, with Bader's charges by critic2, 6 runs (46 atoms): 590 to 1,152 s each on 16 vCPUs (AMD EPYC, Intel Xeon).", "RPBE, BEEF-vdW and r²SCAN+rVV10 single points on a slab in VASP, 5 runs (46 atoms): 2,926 to 5,474 s each on 16 vCPUs (AMD EPYC).", "rev-vdW-DF2 test for spin in VASP, 5 runs (46 atoms): 1,511 to 6,282 s each on 16 vCPUs (AMD EPYC, Intel Xeon).", "rev-vdW-DF2 relaxation of a molecule, and its single points in four functionals, in VASP, 2 runs (2 to 4 atoms): 132 to 197 s each on 16 vCPUs (AMD EPYC)."]}